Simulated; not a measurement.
{"formula": "NdRh3C", "space_group": "Pm-3m", "property": "Bader charges", "method": {"name": "r²SCAN, with Bader's analysis of the density", "program": "our DFT code", "known_error": "In our tests on ten compounds of lanthanides with 4f in the core, our DFT code's charge on the lanthanide was 0.03 to 0.08 e higher than VASP's, and no other element's differed by more."}, "notes": ["A Bader charge is not an oxidation state: in a salt it's usually smaller, and in an alloy it also counts how the atoms share the space.", "Our own script averages the atoms' charges, and gives any maximum of the density on a bond between two like atoms of a non-metal or metalloid to those atoms.", "Electrons between the atoms, as in an electride, count as an atom's unless the density has a maximum there.", "The remaining notes are on the crystal's structure and ground state.", "Nd is calculated as trivalent, with its 4f electrons held in the core, so their moment and levels are left out. Its PAW file is pslibrary's, regenerated with an added f projector that was set by agreement with VASP."], "structure": {"cell": {"a": 4.204}, "sites": [["Nd", "1a", 0, 0, 0], ["Rh", "3c", 0, 0.5, 0.5], ["C", "1b", 0.5, 0.5, 0.5]], "relaxed_in": "r²SCAN", "starting_structure": "a calculated one from the Materials Project"}, "values": {"mean_charges_e": {"Nd": 1.56, "Rh": -0.25, "C": -0.81}, "mean_basin_volumes_Å3": {"Nd": 16.4, "Rh": 16.6, "C": 8.1}}, "ground_state": {"method": "r²SCAN", "program": "our DFT code", "energy_above_hull_meV_per_atom": 0, "magnetic_order_without_4f_moments": "none"}, "run_times": {"this_property": ["Our DFT code, r²SCAN single point with Bader charges (5 atoms, 1,372 k-points): 16 s on 4 vCPUs (AMD EPYC)."]}}